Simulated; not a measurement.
{"formula": "Rb2NiO2", "space_group": "I4/mmm", "property": "dielectric response", "method": {"name": "r²SCAN+U (U = 2.4 eV on Ni) finite displacements for the vibrations and the Born charges, by forces and Berry phases, and HSE06 perturbation theory for the electronic permittivity, at 0 K, in its magnetic order and averaged over that order's domains", "program": "dft", "known_error": "In our tests of this method on magnetic insulators in which HSE06 gave a value, most of them with a U, the electronic permittivity was typically 5% from the measured one (12 crystals, whose mean errors reached 10%), and the static one typically 7% (15, many measured at room temperature, whose mean errors reached 21%)."}, "notes": ["Perturbation theory here doesn't take r²SCAN with spin, so the electronic permittivity is HSE06's, on the same structure.", "The indices and the reflectance, at normal incidence, hold well below the gap and above the vibrations, and the polarisability is by Clausius and Mossotti's relation. A single permittivity is a mean over directions, and the single index and the reflectance follow from the mean electronic permittivity. The principal indices are listed lowest first, and the birefringence is their spread.", "Tensors have x along a and y in the plane of a and b, and a Born tensor is that of the atom at its site's listed position, with a row for each direction of the field.", "The listed frequencies are harmonic, at Γ and transverse, with each degenerate set given once. Stability away from Γ wasn't calculated.", "The remaining notes are on the crystal's structure and ground state.", "In our tests on oxides, the gap in r²SCAN with a U missed measured ones by 0.5 eV on average, and was about as often too wide as too narrow.", "r²SCAN+U can choose the wrong magnetic order, or give one to a crystal that really has none."], "caution": "The crystal's structure or ground state is in some doubt; see the notes after the results.", "values": {"static_permittivity": 6.36, "electronic_permittivity": 2.8, "ionic_permittivity": 3.57, "refractive_index": 1.67, "principal_refractive_indices": [1.613, 1.613, 1.785], "birefringence": 0.173, "reflectance_below_the_gap": 0.063, "electronic_polarisability_Å3_per_formula_unit": 10.1, "static_permittivity_tensor": [[6.16, 0, 0], [0, 6.16, 0], [0, 0, 6.77]], "electronic_permittivity_tensor": [[2.6, 0, 0], [0, 2.6, 0], [0, 0, 3.19]], "born_charges_e": [{"site": "Rb", "mean": 1.24, "tensor": [[1.23, 0, 0], [0, 1.23, 0], [0, 0, 1.24]]}, {"site": "Ni", "mean": 0.57, "tensor": [[-0.3, 0, 0], [0, -0.3, 0], [0, 0, 2.3]]}, {"site": "O", "mean": -1.52, "tensor": [[-1.08, 0, 0], [0, -1.08, 0], [0, 0, -2.39]]}], "infrared_active_frequencies_cm-1": [114, 121, 223, 834], "permittivity_that_each_adds": [1.77, 1.04, 0.6, 0.15], "other_optical_frequencies_cm-1": [60, 99, 143, 733], "highest_polar_longitudinal_frequency_cm-1": 893}, "structure": {"cell": {"a": 4.142, "c": 13.169}, "sites": [["Rb", "4e", 0, 0, 0.3458], ["Ni", "2a", 0, 0, 0], ["O", "4e", 0, 0, 0.1287]], "relaxed_in": "r²SCAN+U (U = 2.4 eV on Ni)", "starting_structure": "a measured one from the Crystallography Open Database"}, "ground_state": {"method": "r²SCAN+U", "program": "dft", "energy_above_hull_meV_per_atom": 0, "magnetic_order": "antiferromagnetic"}, "notes_on_the_results": {"notes": ["Of the 3.57 that the ions add to the mean permittivity, 1.77 comes from the vibration at 114 cm⁻¹ (kinetic energy 52% Ni, 34% Rb and 14% O), 1.04 from that at 121 cm⁻¹ (42% Ni, 35% Rb and 23% O) and 0.60 from that at 223 cm⁻¹ (73% O and 26% Ni). The polar vibrations' mean frequency, weighted by what each adds and taken over inverse squares, is 128 cm⁻¹.", "The lowest optical vibration's kinetic energy is 84% Rb and 16% O, and the highest one's 65% O and 35% Ni.", "The structure's symmetry forbids piezoelectricity.", "For comparison, the crystal was relaxed again and calculated wholly in PBEsol, with a U of 6.2 eV on Ni. Its volume there is 1.9% smaller. Its gap on the k-mesh is then 2.47 eV. That gives a mean electronic permittivity of 3.02 and a static one of 7.10, with the lowest vibration at 60 cm⁻¹. That relaxation, and any run in PBEsol with phonons or Berry phases, count in this record's times, but not in its values.", "The remaining notes are on the crystal's structure and ground state.", "Learned potentials relaxed some other structures of this formula and put them higher, and DFT didn't calculate them, so one may still be lower.", "The lowest calculated mixture of competing phases rests on the fitted energy of Ni, with which that metal's compounds are usually off by 0.1 eV for each of its atoms, and seldom by over 0.3. Alloys and other metal-rich compounds of Ni are left out in r²SCAN+U, and one of them might lower the mixture."]}, "run_times": {"this_property": ["r²SCAN+U finite-difference Γ-point phonons with their ground state (10 atoms, 64 k-points, spin-polarised): 62 s on 16 vCPUs (AMD EPYC).", "r²SCAN+U single point with Berry-phase polarisation, 7 runs (10 atoms, 5×5×5 k-mesh, spin-polarised): 15 to 35 s each on 4 vCPUs (AMD EPYC), summing to 3.3 min.", "r²SCAN+U single point with Berry-phase polarisation, 2 runs (10 atoms, 5×5×5 k-mesh, spin-polarised): 20 to 23 s each on 16 vCPUs (AMD EPYC).", "HSE06 single point (10 atoms, 3×3×3 k-mesh, spin-polarised): 15 s on 16 vCPUs (AMD EPYC).", "HSE06 DFPT permittivity and Born charges with their ground state (10 atoms, 3×3×3 k-mesh, further k-points of its own for the field's response, spin-polarised): 85 s on 32 vCPUs (AMD EPYC).", "PBEsol+U single point, 2 runs (10 atoms, spin-polarised): 9 s (48 k-points) and 13 s (200 k-points) on 4 vCPUs (AMD EPYC).", "PBEsol+U relaxation (10 atoms, 48 k-points, spin-polarised, 5 steps): 15 s on 4 vCPUs (AMD EPYC).", "PBEsol+U single point with band energies, 2 runs (10 atoms, 200 k-points, spin-polarised): 15 s (bands at 59 k-points) and 19 s (bands at 26 k-points) on 4 vCPUs (AMD EPYC).", "PBEsol+U DFPT Γ-point phonons, permittivity and Born charges with their ground state (10 atoms, 64 k-points, further k-points of its own for the field's response, spin-polarised): 45 s on 16 vCPUs (AMD EPYC).", "Together these used 1.8 vCPU-hours."]}}